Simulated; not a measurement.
{"formula": "Na2MgMnO4", "space_group": "P2/m", "property": "relaxed structure and formation energy", "method": {"name": "r²SCAN+U (U = 1.7 eV on Mn)", "program": "dft", "known_error": "On oxides and halides with a U in our tests, it missed measured formation enthalpies by 0.03 eV per atom and volumes by 1% on average. Its competing phases and elements may have used any of our builds. Put on one zero, their energies agreed within 0.13 meV per atom in nine of ten, but about one magnetic run in fifty ended in another state."}, "notes": ["A learned potential took the relaxation's first steps, and DFT finished it. No distortion of lower symmetry was looked for, except any that an order of spins or orbitals brings, so the crystal may be unstable against one.", "The hull is built from a list of measured and predicted phases of these elements, in the same method. Most of those were relaxed by a learned potential and then loosely by DFT, which in a few left the potential's cell as it was.", "The energies of the metals with a U, and of O₂, F₂ and Cl₂, each have a shift that is fitted to measured formation enthalpies.", "A label such as Na1 counts that element's sites, in the structure's order.", "The formation energy is relative to bcc Na, hcp Mg, Mn's fitted energy and O₂'s fitted energy.", "Our list of phases has no other structure of this formula, so none was compared.", "Its gap is called direct or indirect in the zone of the magnetic cell, which is twice as large as the crystal's primitive cell and folds its bands.", "In our tests on oxides, the gap in r²SCAN with a U missed measured ones by 0.5 eV on average, and was about as often too wide as too narrow.", "r²SCAN+U can choose the wrong magnetic order, or give one to a crystal that really has none."], "structure": {"cell": {"a": 5.162, "b": 2.962, "c": 5.553, "beta": 107.83}, "sites": [["Na", "1a", 0, 0, 0], ["Na", "1e", 0.5, 0.5, 0], ["Mg", "1f", 0, 0.5, 0.5], ["Mn", "1g", 0.5, 0, 0.5], ["O", "2m", 0.2543, 0, 0.6971], ["O", "2n", 0.2858, 0.5, 0.3039]], "relaxed_in": "r²SCAN+U (U = 1.7 eV on Mn)", "before_relaxation": {"source": "a calculated one, made by putting other elements into a structure from the Materials Project or the Crystallography Open Database and relaxing it with the learned potential PET-OMat", "space_group": "P2/m", "cell": {"a": 5.246, "b": 3.014, "c": 5.644, "beta": 108.11}, "sites": [["Na", "1a", 0, 0, 0], ["Na", "1e", 0.5, 0.5, 0], ["Mg", "1f", 0, 0.5, 0.5], ["Mn", "1g", 0.5, 0, 0.5], ["O", "2m", 0.2538, 0, 0.696], ["O", "2n", 0.285, 0.5, 0.3039]]}}, "values": {"formation_energy_eV_per_atom": -2.215, "energy_above_hull_meV_per_atom": 0, "band_gap_eV": 1.71, "gap_is_direct": false, "least_direct_gap_eV": 2.24, "density_g_per_cm3": 3.89, "volume_Å3_per_atom": 10.1, "magnetic_order": "antiferromagnetic", "kind_of_order_is_decided_in_this_method": true, "net_moment_μB_per_formula_unit": 0.0, "dimensions_of_bonding": 3, "is_polar": false, "nearest_neighbours_Å": {"Mn–O": 1.91, "Mg–O": 2.06, "Na–O": 2.28}, "neighbours": {"Na1": "6 O (4 at 2.39 and 2 at 2.43 Å) [NaO₆ octahedron, angles 77 to 103°]", "Na2": "6 O (2 at 2.28 and 4 at 2.31 Å) [NaO₆ octahedron, angles 75 to 105°]", "Mg": "6 O (4 at 2.06 and 2 at 2.08 Å) [MgO₆ octahedron, angles 81 to 99°]", "Mn": "6 O (2 at 1.91 and 4 at 1.97 Å) [MnO₆ octahedron, angles 82 to 98°]", "O1": "1 Mn at 1.91 Å, 2 Mg at 2.06 Å and 3 Na (2 at 2.31 and 1 at 2.43 Å)", "O2": "2 Mn at 1.97 Å, 1 Mg at 2.08 Å and 3 Na (1 at 2.28 and 2 at 2.39 Å)"}, "shortest_distances_of_other_pairs_Å": {"Na–Na": 2.96, "Mg–Mg": 2.96, "Mn–Mn": 2.96, "Mg–Mn": 2.98, "Na–Mg": 3.15, "Na–Mn": 3.15}, "lowest_mixture_of_other_formulas": [{"formula": "Na2MnO3", "space_group": "C2/m", "share_of_atoms": 0.75, "formation_energy_eV_per_atom": -1.938, "structure_is_from": "the Materials Project"}, {"formula": "MgO", "space_group": "Fm-3m", "share_of_atoms": 0.25, "formation_energy_eV_per_atom": -3.047, "structure_is_from": "the Materials Project"}], "energy_above_that_mixture_meV_per_atom": 0}, "notes_on_the_results": {"notes": ["Through its 6 O, Na1 shares edges with 6 Na, 4 Mg and 2 Mn, and corners with 6 Mn. Through its 6 O, Na2 shares edges with 6 Na, 2 Mg and 4 Mn, and corners with 6 Mg. Through its 6 O, Mg shares edges with 6 Na, 2 Mg and 4 Mn, and corners with 6 Na. Through its 6 O, Mn shares edges with 6 Na, 4 Mg and 2 Mn, and corners with 6 Na.", "The relaxed crystal is itself among the listed phases, one built by analogy with a form of Na₂MnSnO₄.", "Occupations of the d shells' natural orbitals, out of 1 for each spin, with U = 1.7 eV on Mn: Mn, majority 1.00 × 2, 0.99, 0.52, 0.48 and minority 0.33, 0.30, 0.14 × 2, 0.09."]}, "run_times": {"relaxation_and_ground_state": ["r²SCAN+U single point, 17 runs: from 6 s (8 atoms, 120 k-points, spin-polarised) to 19 s (16 atoms, 60 k-points, spin-polarised, light settings) on 4 vCPUs, summing to 3.0 min.", "r²SCAN+U single point, 6 runs (spin-polarised): from 6 s (32 atoms, 32 k-points, light settings) to 15 s (16 atoms, 240 k-points) on 16 vCPUs, summing to 56 s.", "r²SCAN+U relaxation (8 atoms, 120 k-points, spin-polarised, 6 steps): 7 s on 16 vCPUs (AMD EPYC).", "r²SCAN+U single point with band energies, 3 runs (16 atoms, 240 k-points, spin-polarised): from 10 s (bands at 17 k-points) to 25 s (bands at 121 k-points) on 16 vCPUs, summing to 50 s.", "Together these used 42 vCPU-minutes."]}}